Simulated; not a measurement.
{"formula": "Y4Zn2GaAl", "space_group": "R-3m", "property": "orbital make-up of the electronic states", "method": {"name": "r²SCAN, with Löwdin's projections of the states", "program": "our DFT code", "known_error": "In our tests on 61 crystals, our DFT code and VASP agreed within 0.05 eV on a centre and 1 point on a share nine times in ten, but another choice of orbitals often changes a share by 10 to 60% of itself, and typically moves a centre by 0.1 eV, or by 0.3 for an early metal's d and 0.7 for a metal's p."}, "notes": ["Our DFT code projects the states on free atoms' orbitals, made orthogonal by Löwdin's method, and our own script averages over energy, so counts and shares are approximate.", "A shell's centre is the mean energy of the middle 80% of its filled states, over all its element's atoms, and its marks are the means around their 10% and 90% points. Its count includes its share of the bonds, so a formally empty shell has one too.", "In our tests against measurement (in arXiv:1505.05245 and arXiv:2007.11150), r²SCAN put the d states of Zn and Cd 1.6 to 3.2 eV too high.", "Energies are from the Fermi level, and states are counted down to −17 eV. A shell may have gaps between its marks, so its centre is a mean and needn't be a level. Weight in a distant band can pull a mark far out, and the centre too.", "Densities of states are of both spins, and are converged to about 5%, except beside narrow peaks and in dips. Those at the Fermi level are averaged over about 0.1 eV, so beside a steep edge they take in its tail.", "The rest of the states lies in shells that aren't named, such as most elements' outer s, or in no orbital, as between the atoms. Most metals' empty p shells aren't projected on, so their neighbours' counts and shares take in part of that weight.", "The d shell of Y is wide enough to take in part of the neighbours' states, so its weight in the filled states and at the Fermi level can be too high."], "values": {"filled_shells": {"Y 4d": {"electrons_per_atom": 2.3, "centre_eV": -1.88, "lower_mark_eV": -5.1, "upper_mark_eV": -0.2}, "Zn 3d": {"electrons_per_atom": 9.9, "centre_eV": -7.29, "lower_mark_eV": -7.3, "upper_mark_eV": -7.2}, "Ga 4s": {"electrons_per_atom": 1.2, "centre_eV": -6.34, "lower_mark_eV": -7.4, "upper_mark_eV": -4.2}, "Ga 4p": {"electrons_per_atom": 2.6, "centre_eV": -1.79, "lower_mark_eV": -4.2, "upper_mark_eV": -0.7}, "Al 3p": {"electrons_per_atom": 2.6, "centre_eV": -1.87, "lower_mark_eV": -4.5, "upper_mark_eV": -0.7}}, "states_at_the_fermi_level_per_eV_per_atom": 0.56, "mean_states_per_eV_per_atom_in_ranges_from_the_fermi_level": {"−1.5 to 0 eV": 0.6, "−0.3 to 0 eV": 0.63, "0 to 0.3 eV": 0.5, "0 to 1.5 eV": 0.73}, "shares_at_the_fermi_level_percent": {"Y 4d": 82, "Ga 4p": 2, "Al 3p": 2, "Zn 3d": 1, "Ga 4s": 1, "the rest": 13}, "states_at_the_fermi_level_per_eV_per_atom_of_its_element": {"Y 4d": 0.93, "Zn 3d": 0.013, "Ga 4s": 0.024, "Ga 4p": 0.081, "Al 3p": 0.077}}, "structure": {"cell": {"a": 5.054, "c": 24.806}, "sites": [["Y", "6c", 0, 0, 0.1233], ["Y", "6c", 0, 0, 0.3735], ["Zn", "6c", 0, 0, 0.2462], ["Ga", "3a", 0, 0, 0], ["Al", "3b", 0, 0, 0.5]], "relaxed_in": "r²SCAN", "starting_structure": "a calculated one from the Alexandria database"}, "ground_state": {"method": "r²SCAN", "program": "our DFT code", "energy_above_hull_meV_per_atom": 14, "magnetic_order": "none"}, "notes_on_the_results": {"notes": ["Within 1.5 eV of the Fermi level the density of states, per eV and atom and averaged over about 0.1 eV, is highest (1.50) at +1.30 eV. Within 1.5 eV of the Fermi level it is lowest (0.31) at +0.70 eV."]}, "run_times": {"this_property": ["Our DFT code, r²SCAN single point with density of states (8 atoms, 8×8×8 k-mesh, 15×15×15 k-mesh for the density of states): 21 s on 16 vCPUs (AMD EPYC)."]}}